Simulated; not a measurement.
{"fragment": "O", "formula": "O", "covered_by": "Si*, 18 in the cell, or 16.1 a nm²", "face": "CoSi₂(111)", "about": "Part of a network of reactions for the thermal atomic layer deposition of CoSi2 on itself. The slab was cut from the crystal at rev-vdW-DF2's lattice (a = 5.349 Å), and is 10.7 Å thick, with its lowest 50% of atoms held and Si outermost. In rev-vdW-DF2 it had the lowest surface energy of 18 endings of 9 low-index faces that aren't polar, each in its smallest cell, at chemical potentials midway between those of the film's equilibria with its two neighbouring solids. In rev-vdW-DF2's tests of this slab with Cl, CO and an adatom, a finer k-mesh than the energies' moved an energy of adsorption by up to 0.02 eV (1.6%), a wider cell (where the site was the same) by 0.01 eV (1.2%), and more held layers by 0.09 eV (7.5%), where the percentages are of those energies' mean size.", "method": "Plane-wave PAW DFT in our DFT code. rev-vdW-DF2 made the structures and vibrations, from starts that learned potentials proposed, and r²SCAN+rVV10, optB88-vdW and RPBE are single points on those structures. optB88-vdW is close kin to rev-vdW-DF2, so their agreement shows little. RPBE has no dispersion, so it binds large fragments too weakly, to the slab and to each other. A star marks what is adsorbed. Energies are electronic, with no zero-point energy unless they say so. PET-MAD ran with D3 dispersion. The slab is Co36Si72, with its lowest 54 atoms held, in a cell of 1.12 nm² by 27.5 Å, with a dipole correction. Its k-mesh is 2×2 shifted for structures and 3×3 shifted for energies, which are extrapolated from a Gaussian smearing of 0.2 eV. Each energy had a search for lower electronic states. rev-vdW-DF2's also tested for a magnet, and the other methods have spin only where it found one. In a bond or a structure the slab's atoms are marked (s) and the layer's (l), and z is from the slab's highest atom under the layer alone. Atoms count as bonded within 1.22 times the sum of their covalent radii plus 0.1 Å, and hollows of different stacking aren't told apart. Wavenumbers are with the slab held still, so by the reduced mass the stretch of a bond to one of its atoms is too low, by up to about half where that atom is much the lighter. The layer is held still too, so the stretch of a heavy atom's bond to one of its light atoms can be several times too low. The layer serves as the surface. Its atoms stay near their places in the lowest arrangement found in which all touch the slab, and none of the slab's moves by over about 1.8 Å. Each energy is taken against that layer alone. Whatever the equation names is added to the whole layer. Whether such a layer would form, or last at a process's temperature, isn't tested here.", "the_layer_alone_in_rev-vdW-DF2": {"copies_by_their_bonds": {"Si to 1 Si": 9, "Si to 1 Co and 3 Si": 9}, "contacts_of_bonding_length_between_copies": {"Si–Si": 27}}, "known_errors": ["Against 9 binding energies of H, O and small molecules on Ru, Rh and Ir, derived from measurements, the mean absolute error was 0.33 eV (29% of the mean size) in rev-vdW-DF2, 0.49 (43%) in r²SCAN+rVV10, 0.33 (29%) in optB88-vdW and 0.29 (25%) in RPBE. In rev-vdW-DF2, all of them were too strong. RPBE's error is mostly that of NH₃ and two alkanes, which it binds too weakly or not at all. In rev-vdW-DF2, 7 differences between them of over 0.2 eV (0.61 on average) were 25% off, and 100% had the right sign. So rev-vdW-DF2 missed our pass mark (0.2 eV and 25%, with differences under 50% off and 85% right in sign). Trends between faces are barely tested. No measured case had a halogen, a precursor or a large ligand, or was on Mo or a compound.", "That check is of clean faces. Among spectators only two values were checked, water's binding among O on Ru and CO's barrier to burning among O on Rh (with 0.44 of a layer, against the measured 0.5), and the mean absolute error was 0.18 eV (20% of the mean size) in rev-vdW-DF2, 0.33 (37%) in r²SCAN+rVV10, 0.18 (21%) in optB88-vdW and 0.27 (30%) in RPBE. These are too few for a pass.", "A lower arrangement may exist. A fragment that is no step's reactant has seldom had such a start.", "Of 161 random states and tops on covered faces, a search twice as long from another seed found one lower by over 0.1 eV for 29 (18%), by 1.12 eV at most, and only a higher one for 25. It found one for 1 of the 2 that had none.", "In 14 random cases with no spin in the narrower cells, VASP's r²SCAN+rVV10 gave the saddles' heights over their two ends within 0.008 eV of this program's on average (1.0% of their mean size), and 0.04 eV at worst."], "search": "The learned potential PET-MAD relaxed 32 starts. Another learned potential relaxed the lowest again, with more starts. DFT relaxed 2 of the proposed structures.", "reaction": "H2O(g) → O* + H2(g)", "its_energy_eV": {"covered": {"rev-vdW-DF2": -0.29, "r²SCAN+rVV10": -0.35, "optB88-vdW": -0.41, "RPBE": 0.15, "range": "0.56 eV, 187% of their mean size (0.12 eV without RPBE)", "signs": "differ, but only by RPBE's"}, "clean": {"rev-vdW-DF2": -0.13, "r²SCAN+rVV10": -0.13, "optB88-vdW": -0.24, "RPBE": 0.19}}, "rise_from_the_clean_face_eV": {"rev-vdW-DF2": -0.16, "r²SCAN+rVV10": -0.22, "optB88-vdW": -0.17, "RPBE": -0.04, "range": "0.18 eV, 122% of their mean size (0.06 eV without RPBE)", "signs": "agree"}, "in_rev-vdW-DF2": {"bonded": "O to 2 Si", "bonded_on_the_clean_face": "O to 1 Co and 1 Si", "bonds_to_the_slab_Å": {"O1–Si(l)": [1.64, 1.71]}, "bader_charge_e": -1.63, "work_function_eV": {"the_layer_alone": 5.13, "with_it": 5.1}, "wavenumbers_cm-1": "181 467 732", "structure_Å": "O1 0.00 0.00 2.92; Si(l) 0.01 1.50 2.25; Si(l) 0.02 -1.30 1.81"}, "run_times": ["a search for a fragment's layers with the learned potential PET-MAD (134 atoms): 4,875 s on 16 vCPUs (AMD EPYC).", "anneals by molecular dynamics, and relaxations with a learned potential, and not DFT (126 atoms): 145 s on one shared H100.", "relaxations with a learned potential, and not DFT, 2 runs (126 to 127 atoms): 2 to 4 s each on one shared H100.", "rev-vdW-DF2 relaxation of a slab in our DFT code, 5 runs (126 to 127 atoms): 55 to 398 s each on 16 vCPUs (AMD EPYC, Intel Xeon).", "rev-vdW-DF2 single point on a slab in our DFT code, with a search for lower electronic states, 3 runs (126 to 127 atoms): 25 to 1,008 s each on 16 vCPUs (AMD EPYC, Intel Xeon).", "a search for a fragment's poses with the learned potential PET-MAD (127 atoms): 143 s on 16 vCPUs (AMD EPYC).", "r²SCAN+rVV10 single point on a slab in our DFT code, with a search for lower electronic states, 2 runs (126 to 127 atoms): 146 to 188 s each on 16 vCPUs (AMD EPYC).", "optB88-vdW single point on a slab in our DFT code, with a search for lower electronic states, 2 runs (126 to 127 atoms): 54 to 59 s each on 16 vCPUs (AMD EPYC).", "RPBE single point on a slab in our DFT code, with a search for lower electronic states, 2 runs (126 to 127 atoms): 60 to 61 s each on 16 vCPUs (AMD EPYC).", "rev-vdW-DF2 force constants of an adsorbate by finite differences in our DFT code (127 atoms): 99 s on 16 vCPUs (AMD EPYC)."]}